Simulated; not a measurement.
{"formula": "Gd3AuO6", "space_group": "P-1", "property": "phonon spectrum", "method": {"name": "harmonic phonons by finite displacements in r²SCAN", "program": "The DFT code for the forces and phonopy 4.13 for the interpolation, with our own scripts for the force constants and sums", "known_error": "In our tests of r²SCAN on magnetic insulators, mostly with a U, the highest optical frequency at Γ, without any longitudinal shift, was typically 1% from the measured one and at worst 35% (17 crystals), and the entropy, which lacks the spins' part, up to 22% too low (4)."}, "notes": ["The force constants are from frozen waves at 8 distinct wavevectors, on a superlattice that is at least 7 Å across.", "The LO–TO splitting is from Born charges and ε∞ found by perturbation theory with PBEsol, on the crystal as relaxed in PBEsol, so the longitudinal modes and the highest frequency are less sure than the rest.", "The optical frequencies at Γ are without the shift of the longitudinal modes.", "On a superlattice under 10 Å across the displacements may be off by 5% or more, since it has few of the long waves on which they rest.", "The sums over the modes are given whether or not the crystal survives to each temperature, and leave out anharmonicity, thermal expansion and the spins' part.", "An instability between the calculated wavevectors could be missed, as could a weak one to a uniform strain.", "The Debye temperature is that of a Debye spectrum with the same mean frequency, and can lie far from the usual one, which rests on the sound waves.", "The dispersion's lines are in the reciprocal axes of the conventional cell, and run from Γ up to the wave that doubles the primitive cell. A point with * is interpolated, which is least sure for the lowest branches, and can make a real mode imaginary. At ζ = 0 the longitudinal modes have their shift for that direction. On a superlattice under 10 Å across, a low mode with * can be off by half or more, as one was in our test of HfVGe.", "Wavevectors q are in the reciprocal axes of the conventional cell.", "The values leave out spin–orbit coupling.", "The remaining notes are on the crystal's structure and ground state.", "The gap in r²SCAN is typically 20 to 30% too narrow, by our tests.", "r²SCAN can choose the wrong magnetic order, or give one to a crystal that really has none."], "values": {"has_imaginary_modes": false, "highest_frequency_cm-1": 658, "optical_frequencies_at_gamma_cm-1": [72, 96, 107, 119, 126, 129, 150, 181, 202, 244, 280, 284, 295, 309, 338, 354, 357, 372, 386, 407, 422, 450, 549, 562, 595, 621, 635], "highest_longitudinal_frequency_at_gamma_cm-1": 657, "frequencies_at_zone_boundary_cm-1": {"q = (1/2, 0, 1/2)": [18, 94, 103, 112, 113, 119, 126, 134, 140, 175, 195, 205, 228, 294, 294, 307, 322, 333, 341, 367, 386, 412, 413, 464, 507, 519, 567, 579, 610, 626], "q = (1/2, 0, 0)": [34, 97, 104, 104, 113, 120, 123, 140, 142, 177, 181, 215, 232, 256, 284, 315, 321, 335, 340, 378, 401, 404, 427, 485, 499, 520, 563, 583, 588, 632], "q = (1/2, 1/2, 1/2)": [34, 92, 98, 106, 115, 119, 130, 134, 152, 177, 188, 193, 220, 284, 299, 307, 345, 363, 369, 381, 391, 400, 424, 458, 496, 497, 561, 594, 600, 616], "q = (0, 1/2, 1/2)": [36, 74, 90, 97, 103, 105, 110, 123, 145, 160, 160, 178, 231, 262, 300, 322, 350, 352, 360, 366, 384, 402, 405, 433, 491, 514, 586, 619, 622, 650], "q = (1/2, 1/2, 0)": [50, 82, 92, 105, 117, 119, 120, 152, 153, 180, 185, 194, 215, 283, 286, 301, 358, 362, 371, 387, 391, 406, 419, 478, 488, 502, 552, 588, 593, 620], "q = (0, 1/2, 0)": [52, 72, 73, 84, 91, 107, 110, 120, 149, 158, 163, 197, 206, 264, 287, 313, 345, 363, 368, 372, 386, 392, 399, 453, 477, 554, 559, 622, 624, 654], "q = (0, 0, 1/2)": [52, 61, 62, 62, 83, 105, 113, 127, 128, 163, 187, 192, 254, 283, 294, 304, 312, 325, 354, 364, 373, 399, 402, 434, 540, 550, 579, 592, 632, 652]}, "dispersion_cm-1": {"(ζ, 0, 0)": {"ζ = 0": [0, 0, 0, 73, 103, 107, 120, 126, 129, 152, 181, 202, 244, 281, 284, 300, 338, 348, 357, 372, 386, 405, 422, 440, 484, 549, 562, 595, 634, 635], "ζ = 1/4*": [46, 55, 68, 94, 116, 124, 125, 135, 137, 164, 181, 192, 241, 275, 283, 304, 314, 334, 349, 373, 402, 409, 426, 470, 487, 545, 556, 585, 609, 638], "ζ = 1/2": [34, 97, 104, 104, 113, 120, 123, 140, 142, 177, 181, 215, 232, 256, 284, 315, 321, 335, 340, 378, 401, 404, 427, 485, 499, 520, 563, 583, 588, 632]}, "(0, ζ, 0)": {"ζ = 0": [0, 0, 0, 82, 96, 107, 119, 126, 130, 153, 181, 204, 244, 283, 284, 305, 338, 338, 354, 357, 380, 386, 422, 441, 469, 562, 595, 613, 635, 637], "ζ = 1/4*": [35, 41, 69, 85, 95, 106, 110, 123, 129, 156, 181, 201, 222, 271, 295, 304, 341, 354, 362, 365, 380, 391, 410, 448, 469, 556, 577, 623, 629, 644], "ζ = 1/2": [52, 72, 73, 84, 91, 107, 110, 120, 149, 158, 163, 197, 206, 264, 287, 313, 345, 363, 368, 372, 386, 392, 399, 453, 477, 554, 559, 622, 624, 654]}, "(0, 0, ζ)": {"ζ = 0": [0, 0, 0, 79, 96, 107, 121, 126, 137, 160, 181, 202, 244, 284, 293, 309, 321, 338, 357, 369, 373, 386, 411, 422, 533, 561, 562, 595, 635, 642], "ζ = 1/4*": [29, 33, 53, 77, 85, 105, 113, 121, 151, 162, 172, 201, 247, 289, 295, 303, 310, 339, 352, 366, 372, 393, 406, 429, 537, 553, 573, 594, 633, 648], "ζ = 1/2": [52, 61, 62, 62, 83, 105, 113, 127, 128, 163, 187, 192, 254, 283, 294, 304, 312, 325, 354, 364, 373, 399, 402, 434, 540, 550, 579, 592, 632, 652]}}, "density_of_states": {"bin_width_cm-1": 40, "percent_of_modes": [2, 5, 14, 10, 8, 3, 3, 7, 9, 9, 6, 3, 4, 3, 6, 6, 1]}, "mean_frequency_cm-1": 302, "mean_frequency_by_element_cm-1": {"Gd": 135, "Au": 154, "O": 410}, "debye_temperature_of_the_mean_frequency_K": 580, "widest_gap_cm-1": 0, "zero_point_energy_meV_per_atom": 56.2, "vibrational_free_energy_meV_per_atom": {"50 K": 56, "100 K": 53, "200 K": 41, "298 K": 20, "600 K": -80, "1000 K": -271}, "vibrational_entropy_J_per_K_mol_atoms": {"50 K": 2.4, "100 K": 7.2, "200 K": 16.3, "298 K": 23.8, "600 K": 39.3, "1000 K": 51.6}, "isochoric_heat_capacity_J_per_K_mol_atoms": {"50 K": 4.4, "100 K": 9.7, "200 K": 16.8, "298 K": 20.3, "600 K": 23.6, "1000 K": 24.4}, "isochoric_specific_heat_at_298_K_J_per_g_K": 0.266, "mean_on_site_force_constant_N_per_m": {"Gd": 214, "Au": 454, "O": 176}, "rms_displacement_along_one_axis_at_298_K_Å": {"Gd": 0.085, "Au": 0.063, "O": 0.089}, "rms_displacement_along_one_axis_at_0_K_Å": {"Gd": 0.033, "Au": 0.028, "O": 0.056}, "rms_displacement_by_axis_at_298_K_Å": {"Gd": {"a": 0.064, "b": 0.084, "c": 0.102}, "Au": {"a": 0.066, "b": 0.059, "c": 0.063}, "O": {"a": 0.085, "b": 0.084, "c": 0.097}}}, "structure": {"cell": {"a": 3.665, "b": 5.588, "c": 7.062, "alpha": 90.45, "beta": 102.84, "gamma": 91.15}, "sites": [["Gd", "1a", 0, 0, 0], ["Gd", "2i", 0.3898, 0.4708, 0.7346], ["Au", "1b", 0, 0, 0.5], ["O", "2i", 0.1277, 0.7955, 0.2918], ["O", "2i", 0.1587, 0.3059, 0.3876], ["O", "2i", 0.4811, 0.7438, 0.9759]], "relaxed_in": "r²SCAN", "starting_structure": "a measured one from the Crystallography Open Database"}, "ground_state": {"method": "r²SCAN", "program": "dft", "energy_above_hull_meV_per_atom": 0, "magnetic_order": "antiferromagnetic"}, "notes_on_the_results": {"notes": ["The zone's boundary is listed only where a wave doubles the cell. The softest mode there has 88% of its kinetic energy on Gd and 12% on O. Gd moves furthest.", "The spectrum has no gap wider than 6 cm⁻¹.", "The forces are those of its calculated antiferromagnetic order at 0 K."]}, "run_times": {"this_property": ["r²SCAN single point, 151 runs (spin-polarised): from 23 s (20 atoms, 96 k-points) to 1.7 min (40 atoms, 48 k-points) on 16 vCPUs, summing to 2.0 h.", "PBEsol single point (20 atoms, 36 k-points, spin-polarised): 19 s on 4 vCPUs (AMD EPYC).", "PBEsol single point (20 atoms, 150 k-points, spin-polarised): 21 s on 16 vCPUs (AMD EPYC).", "PBEsol relaxation (20 atoms, 36 k-points, spin-polarised, 6 steps): 12 s on 16 vCPUs (AMD EPYC).", "PBEsol single point with band energies, 2 runs (20 atoms, 150 k-points, spin-polarised): 25 s (bands at 14 k-points) and 33 s (bands at 101 k-points) on 16 vCPUs (AMD EPYC).", "PBEsol DFPT permittivity and Born charges with their ground state (20 atoms, 54 k-points, further k-points of its own for the field's response, spin-polarised): 64 s on 16 vCPUs (AMD EPYC).", "phonopy, phonon spectrum and thermal properties from given force constants (10 atoms): 4 s on 4 vCPUs (Intel Xeon).", "phonopy, phonon density of states from given force constants (10 atoms): 2 s on 4 vCPUs (Intel Xeon).", "phonopy, phonon dispersion from given force constants (10 atoms): 1 s on 4 vCPUs (Intel Xeon).", "Together these used 33 vCPU-hours."]}}